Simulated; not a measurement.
{"formula": "AgBr", "space_group": "Fm-3m", "property": "an insulator's quasiparticle gap, with spin–orbit coupling", "method": {"name": "G₀W₀ with spin–orbit coupling, starting from the crystal as relaxed in r²SCAN", "program": "dft", "run_in": "G₀W₀ with spin–orbit coupling", "as_run": ["G₀W₀ from r²SCAN, by the DFT code, on the structure that r²SCAN relaxed in the DFT code, with the screening's full dependence on frequency and without phonons. Each band edge is then moved as spin–orbit coupling moves it in r²SCAN."], "by_quantity": ["band gap, least direct gap: G₀W₀ from r²SCAN, plus r²SCAN's shift by spin–orbit coupling"], "in_general": "One step of many-body perturbation theory corrects the band edges, usually r²SCAN's. With elements beyond Ni, each then moves as spin–orbit coupling moves it in r²SCAN. Excitons and phonons are left out. On 23 heavy-atom crystals it missed measured gaps by 0.2 eV on average and 0.9 at worst, mostly too wide. Beyond those, CsF's was 0.8 too narrow. Those tests extrapolated the basis, where this calculation takes the DFT code's correction for it, and their errors needn't hold where compact d or f levels form a band edge. The DFT code calculates the quasiparticle levels, and r²SCAN's with and without the coupling. Our own scripts extrapolate the first in k-points, apply the DFT code's correction for the incomplete basis, interpolate them onto the crystal's denser bands, and add the coupling's effect.", "caveats": ["No parameter was fitted to measurement, but r²SCAN is G₀W₀'s usual start here because it came nearest to measured gaps in tests, which may have included this crystal."]}, "notes": ["G₀W₀ from r²SCAN, by the DFT code, on the structure that r²SCAN relaxed in the DFT code, with the screening's full dependence on frequency and without phonons. Each band edge is then moved as spin–orbit coupling moves it in r²SCAN."], "caution": "Some of these results are doubtful; see the notes after them.", "structure": {"cell": {"a": 5.785}, "sites": [["Ag", "4a", 0, 0, 0], ["Br", "4b", 0.5, 0.5, 0.5]], "relaxed_in": "r²SCAN", "starting_structure": "a measured one from the Crystallography Open Database"}, "values": {"band_gap_by_G₀W₀_plus_r²SCAN's_shift_by_spin–orbit_coupling_in_eV": 2.53, "least_direct_gap_by_G₀W₀_plus_r²SCAN's_shift_by_spin–orbit_coupling_in_eV": 3.94, "excess_of_the_least_direct_gap_over_the_band_gap_by_G₀W₀_plus_r²SCAN's_shift_by_spin–orbit_coupling_in_eV": 1.41}, "notes_on_the_results": {"notes": ["Band gap in G₀W₀, with spin–orbit coupling: 2.53 eV, indirect, from L to Γ. The least direct gap is 3.94 eV, at Γ. Without the coupling the band gap is 2.61 eV. The steps and the error that follow are of that gap.", "In r²SCAN, G₀W₀'s two edge states lie 1.29 eV apart. With bare exact exchange in place of r²SCAN's exchange and correlation they would lie 9.1 eV apart, so screening takes back 6.5 eV. The quasiparticles' weights Z are 0.78 at the top and 0.82 at the bottom.", "Convergence: 512 k-points, with the screening and the empty bands cut off at 100 eV, give an unconverged 2.02 eV between the final edge states. Extrapolating the mesh, from 128 and 512 points, changes that by −0.01 eV. The DFT code's own correction for the incomplete basis, taken from two further runs on that finer mesh, one without it and one with it and with the program's own choice of bands and screening cutoff, changes those states' separation by +0.60 eV. The numerical error is about ±0.25 eV, mostly from the basis. That error's share from the basis isn't measured for this crystal, but is taken as 40% of the correction, and at least 0.25 eV.", "G₀W₀ more than doubles r²SCAN's gap, so it depends more than usual on that start. In our tests on 14 such crystals (with an extrapolated basis), a start from HSE06 gave 0.1 to 1.3 eV more, with a median of 0.45. The compact d levels of Ag converge very slowly with the basis in GW, so where they form a band edge, the gap rests on the DFT code's correction for that basis, and may be off by a few tenths of an eV."], "on_the_method": {"caveats": ["The compact d levels of Ag converge very slowly with the basis in GW, so where they form a band edge, the gap rests on the DFT code's correction for that basis, and may be off by a few tenths of an eV.", "The numerical error is about ±0.25 eV, mostly from the basis. That error's share from the basis isn't measured for this crystal, but is taken as 40% of the correction, and at least 0.25 eV.", "G₀W₀ more than doubles r²SCAN's gap, so it depends more than usual on that start. In our tests on 14 such crystals (with an extrapolated basis), a start from HSE06 gave 0.1 to 1.3 eV more, with a median of 0.45."], "uncertainty_of_the_calculation": {"band gap": "0.25 eV"}}}, "run_times": {"this_calculation": ["G₀W₀@r²SCAN quasiparticle energies with their ground state, 2 runs (2 atoms, 123 bands, 100 eV screening cutoff): 12 s (128 k-points) and 2.1 min (8×8×8 k-mesh) on 4 vCPUs (Intel Xeon).", "G₀W₀@r²SCAN quasiparticle energies without the basis correction, with their ground state (2 atoms, 8×8×8 k-mesh, 123 bands, 100 eV screening cutoff): 22 s on 4 vCPUs (Intel Xeon).", "G₀W₀@r²SCAN quasiparticle energies with the basis correction, with their ground state (2 atoms, 8×8×8 k-mesh, 86 bands, 100 eV screening cutoff): 21 s on 4 vCPUs (Intel Xeon).", "r²SCAN single point with band energies, 2 runs (2 atoms, 6×6×6 k-mesh): 1 s (bands at 10 k-points) and 1 s (bands at 1 k-point) on 4 vCPUs (Intel Xeon).", "r²SCAN+SOC single point with band energies (2 atoms, 6×6×6 k-mesh, with a search for the band edges over many further k-points): 7 s on 4 vCPUs (Intel Xeon).", "Together these used 13 vCPU-minutes."]}}